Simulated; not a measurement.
{"formula": "TlCdVF6", "space_group": "Imma", "property": "band gap", "method": {"name": "HSE06, without phonons or spin–orbit coupling, but for the values that name the coupling", "program": "dft", "known_error": "In our tests on 44 magnetic insulators of 3d metals, HSE06 missed the measured gap, mostly an edge of absorption, by 0.7 eV on average, and was usually too wide."}, "notes": ["Whether the gap is direct is judged in the zone of the magnetic cell, which is twice as large as the crystal's primitive cell and folds its bands.", "Excitations within a partly filled d shell can absorb light far below this gap.", "That is with the moments along c, and is only an estimate, since a magnet's band edges may be other states in the two methods.", "The remaining notes are on the crystal's structure and ground state.", "r²SCAN+U can choose the wrong magnetic order, or give one to a crystal that really has none."], "caution": "The crystal's structure or ground state is in some doubt; see the notes after the results.", "structure": {"cell": {"a": 7.371, "b": 7.426, "c": 10.153}, "sites": [["Tl", "4e", 0, 0.25, 0.6479], ["Cd", "4c", 0.25, 0.25, 0.25], ["V", "4a", 0, 0, 0], ["F", "4e", 0, 0.25, 0.3594], ["F", "4e", 0, 0.25, 1.0655], ["F", "16j", 0.1833, -0.0255, 0.1314]], "relaxed_in": "r²SCAN+U (U = 1 eV on V)", "starting_structure": "a calculated one from the Alexandria database"}, "values": {"band_gap_eV": 3.65, "gap_type": "direct", "least_direct_gap_eV": 3.65, "band_gap_with_spin_orbit_eV": 3.64, "sizes_of_the_largest_moments_within_atomic_spheres_μB": {"V": 1.52}}, "ground_state": {"method": "r²SCAN+U", "program": "dft", "energy_above_hull_meV_per_atom": 32, "band_gap_eV": 1.92, "band_gap_with_spin_orbit_eV": 1.91, "magnetic_order": "antiferromagnetic", "kind_of_order_is_decided_in_this_method": false}, "notes_on_the_results": {"notes": ["The gap with spin–orbit coupling is HSE06's, less the 0.01 eV that the coupling takes from the gap in r²SCAN+U on this structure.", "The remaining notes are on the crystal's structure and ground state.", "The crystal's relaxation moved far from the starting structure.", "The magnetic order is undecided, since the lowest states are too close to rank with confidence.", "The gap depends on the order: in r²SCAN+U and on the same k-points, another state, with a net moment of 2.0 μB per formula unit, has a gap that is 0.07 eV narrower."]}, "run_times": {"this_property": ["HSE06 single point with band energies (36 atoms, 18 k-points, bands at 8 k-points, spin-polarised): 79 s on 32 vCPUs (Intel Xeon)."]}}